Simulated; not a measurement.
{"formula": "MgMoO4", "space_group": "I4_1/amd", "property": "spin–orbit splittings at the band edges", "method": {"name": "r²SCAN with spin–orbit coupling", "program": "dft", "known_error": "In our tests on 11 semiconductors with no atom heavier than tellurium, r²SCAN's split-off energies were typically 5% under the measured ones (in Carrier and Wei, arXiv:cond-mat/0403409), while its gaps are usually too narrow, and its spin splittings have had only one test against measurement (Sakano et al., arXiv:1205.3005)."}, "notes": ["The bands, and so the gap, were made self-consistent with spin–orbit coupling, with no atom moved.", "The crystal has an inversion, which with time reversal keeps every level twofold, so no band's spins are split.", "The remaining notes are on the crystal's structure and ground state.", "In a wide-gap oxide of Ti, V, Nb, Ta, Mo or W, the gap in r²SCAN is typically 0 to 15% below the measured edge of absorption, by our tests."], "caution": "Some of these results are doubtful; see the notes after them.", "structure": {"origin_choice": 2, "cell": {"a": 6.725, "c": 6.638}, "sites": [["Mg", "4a", 0, 0.75, 0.125], ["Mo", "4b", 0, 0.25, 0.375], ["O", "16h", 0, 0.0402, 0.2152]], "relaxed_in": "r²SCAN", "starting_structure": "a guess, made by putting other elements into a known structure and scaling its cell"}, "values": {"r²SCAN_gap_without_the_coupling_eV": 4.12, "r²SCAN_gap_with_the_coupling_eV": 4.12, "valence_top_at": "Γ", "conduction_bottom_at": "Γ", "valence_spin_splitting_meV": 0, "valence_spin_splitting_coefficient_α_eV_Å": 0, "conduction_spin_splitting_meV": 0, "conduction_spin_splitting_coefficient_α_eV_Å": 0}, "measured": ["Measured on MgMoO4 (C2/m): band gap 4.97 eV (single crystal, optical absorption edge).", "Measured on MgMoO4 (C2/m): optical gap 4.97 eV (the energy at which the edge's Urbach tails converge, from 100 to 500 K, by optical absorption, on a single crystal)."], "ground_state": {"method": "r²SCAN", "program": "dft", "energy_above_hull_meV_per_atom": 88, "magnetic_order": "none"}, "notes_on_the_results": {"notes": ["Without the coupling, the valence edge at Γ has three levels within 59 meV. With it, the second pair of levels there lies 37 meV lower than the first, and the third 83 meV lower. The closest fit to one threefold level has a split-off energy of 51 meV. That doesn't count as a value, since without the coupling another level lies only 158 meV beyond them, and may be among those pairs.", "Without the coupling, the conduction edge isn't a threefold level that lies clear of the other bands, so it gets no split-off energy.", "The remaining notes are on the crystal's structure and ground state.", "The crystal lies 88 meV per atom above another structure of this formula, a measured one (COD 2300504) in space group C2/m."]}, "run_times": {"this_property": ["r²SCAN+SOC single point with band energies (12 atoms, 4×4×4 k-mesh, with a search for the band edges over many further k-points): 6 s on 16 vCPUs (AMD EPYC)."]}}